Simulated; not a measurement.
{"formula": "Nb3Fe8Pt", "space_group": "R3m", "property": "magnetic ground state among collinear orders", "method": {"name": "r²SCAN", "program": "dft", "known_error": "On metals of V to Ni other than oxides and halides in our tests, it told rightly whether a magnet has a net moment or is an antiferromagnet in 82 of 96, made strong magnets' net moments 14% too large on average, and gave moments to 13 of 22 that have no magnetic order. Its competing phases and elements may have used any of our builds. Put on one zero, their energies agreed within 0.13 meV per atom in nine of ten, but about one magnetic run in fifty ended in another state."}, "notes": ["The moments are spins alone, and a site's is that within a sphere whose radius is about 0.4 of its atom's shortest bond.", "A label such as Nb1 counts that element's sites, in the structure's order.", "The values with spin–orbit coupling rest on a further run, with no atom moved and the spins started along c. All the others leave it out.", "Moments that are too large can reverse the polarisation's sign, as they do in iron.", "r²SCAN puts the magnetic metals Cr, Fe and Co too low in energy beside many of their compounds, so one that has been made can seem unstable, most of all where that element is among its competing phases.", "In our tests r²SCAN made most magnetic metals' net moments too large, a few by over half. A weak moment can be several times too large, and even a large one may not be real."], "caution": "Some of these results are doubtful; see the notes after them.", "values": {"magnetic_order": "ferrimagnetic", "kind_of_order_is_decided_in_this_method": true, "net_moment_μB_per_formula_unit": 16.99, "magnetisation_T": 1.24, "site_moments_μB": {"Nb1": -0.74, "Nb2": -0.39, "Nb3": -0.48, "Fe1": 2.49, "Fe2": 2.55, "Fe3": 2.44, "Fe4": 2.5, "Pt": 0.22}, "spin_polarisation_at_fermi_level_percent": -2, "with_spin_orbit": {"sizes_of_spin_moments_μB": {"Nb": {"from": 0.4, "to": 0.74}, "Fe": {"from": 2.44, "to": 2.54}, "Pt": 0.22}, "net_spin_moment_μB_per_formula_unit": 16.96}, "without_it_on_the_same_k_points": {"sizes_of_spin_moments_μB": {"Nb": {"from": 0.41, "to": 0.75}, "Fe": {"from": 2.44, "to": 2.54}, "Pt": 0.22}, "net_spin_moment_μB_per_formula_unit": 16.93}, "list_of_orders": [{"order": "parallel spins on Fe1, Fe2, Fe3 and Fe4 with Nb1 opposed", "energy_meV_per_magnetic_atom": 0}, {"order": "spins opposed in none of the Fe1–Fe3 pairs at 2.41 Å, none of the Fe4–Fe4 pairs at 2.42 Å, all of the Fe2–Fe3 pairs at 2.42 Å, none of the Fe1–Fe4 pairs at 2.43 Å and none of the Fe2–Fe4 pairs at 2.44 Å", "energy_meV_per_magnetic_atom": 30}, {"order": "spins opposed in none of the Fe1–Fe3 pairs at 2.41 Å, none of the Fe4–Fe4 pairs at 2.42 Å, none of the Fe2–Fe3 pairs at 2.42 Å, none of the Fe1–Fe4 pairs at 2.43 Å and all of the Fe2–Fe4 pairs at 2.44 Å", "energy_meV_per_magnetic_atom": 33}]}, "structure": {"cell": {"a": 4.832, "c": 23.748}, "sites": [["Nb", "3a", 0, 0, 0], ["Nb", "3a", 0, 0, 0.1271], ["Nb", "3a", 0, 0, 0.5067], ["Fe", "3a", 0, 0, 0.3155], ["Fe", "3a", 0, 0, 0.8145], ["Fe", "9b", 0.1654, 0.8346, 0.3984], ["Fe", "9b", 0.1672, 0.8328, 0.8985], ["Pt", "3a", 0, 0, 0.6288]], "relaxed_in": "r²SCAN", "starting_structure": "a calculated one from the Open Quantum Materials Database"}, "ground_state": {"method": "r²SCAN", "program": "dft", "energy_above_hull_meV_per_atom": 51}, "notes_on_the_results": {"notes": ["By their coarse meshes of k-points, the list's energies can be several meV off.", "The polarisation is averaged over about 0.1 eV, and is negative since it favours the minority spin.", "This is the lowest state found from 20 collinear starts. The list's distances and energies, per Fe, are from rougher runs with fewer k-points, on the structure relaxed from parallel spins. With the two compared states relaxed and with the full k-points, the best other state of short period whose large spins aren't parallel (spins opposed in none of the Fe1–Fe3 pairs at 2.41 Å, 1/3 of Fe4–Fe4 at 2.42 Å, 1/3 of Fe2–Fe3 at 2.42 Å, 1/3 of Fe1–Fe4 at 2.43 Å and none of Fe2–Fe4 at 2.44 Å) lies 58 meV per Fe higher. An order that turns over less often, as with two layers up and two down, or unevenly, as with one spin in four, lies closer to parallel spins, at +27 meV per Fe with the full k-points, but isn't counted as the best other state. At least one more order whose period is longer than the shortest in its direction lies closer too, and isn't counted either. The list leaves out further states, from +39 up."]}}